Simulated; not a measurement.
{"formula": "LaY2Pd", "space_group": "Cmcm", "property": "a calculation that gave no result", "of": {"calculation": "magnetocrystalline anisotropy", "settings": {"functional": "r2SCAN", "self-consistent": false}}, "method": {"name": "magnetocrystalline anisotropy, for the crystal as relaxed in r²SCAN", "program": "dft"}, "notes": ["The remaining notes are on the crystal's structure and ground state.", "r²SCAN can give a metal moments that are too large, or that the real one lacks, and can choose the wrong order."], "structure": {"cell": {"a": 3.8, "b": 12.723, "c": 9.863}, "sites": [["La", "4c", 0, 0.0735, 0.25], ["Y", "8f", 0, 0.3577, 0.0664], ["Pd", "4c", 0, 0.7614, 0.25]], "relaxed_in": "r²SCAN", "starting_structure": "a calculated one from the Alexandria database"}, "ground_state": {"method": "r²SCAN", "program": "dft", "energy_above_hull_meV_per_atom": 34, "magnetic_order": "ferromagnetic", "kind_of_order_is_decided_in_this_method": false}, "notes_on_the_results": {"notes": ["The anisotropy is not settled, since the spins' response to spin–orbit coupling could not be solved.", "The remaining notes are on the crystal's structure and ground state.", "Another structure of this formula, one from Alexandria in space group Pnma, lies 22 meV per atom below the crystal."]}, "run_times": {"this_calculation": ["r²SCAN single point with force-theorem magnetic anisotropy, stopped by an error (8 atoms, 192 k-points, spin-polarised): 41 s on 16 vCPUs (AMD EPYC)."]}}